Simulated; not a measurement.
{"material": "amorphous SiO₂/largely crystalline HfO₂ with an oxide layer of 75% Lu and 25% V", "family": "dipole layers between amorphous silica and largely crystalline hafnia", "design": {"dopant": "Lu", "codopant": "V", "share": 25}, "added_cations_1e14_per_cm2": {"Lu": 5.44, "V": 1.81}, "method": "Learned potentials made this structure. NEP89 quenched the two films, and PET-MAD relaxed them, and then, with every mass set to 25 u, melted the middle of the stack at 5000 K, held it at 3200 K for 4.5 ps, cooled it to 1400 K in 9 ps and then to 100 K, and relaxed it. r²SCAN at 500 eV (PAW, Γ point, dipole correction) then relaxed it for up to 12 steps, towards 0.12 eV/Å. Atoms tagged 0 stayed where the potentials put them, and those tagged 2 moved as one body. The undoped stacks' and crystalline oxides' values were calculated beforehand in the DFT code, with the same PAW files. A threshold shift is the vacuum step of a blank, which is the same stack with a layer of HfO₂, less this stack's.", "check_against_measurements": "This method missed its check: for six elements, differences between mean shifts were 0.32 V off, where 0.25 was allowed and predicting no change gives 0.44. That supports a large change's direction, and not its size. The other quantities are unchecked. No measured shift was compared for Lu. No measured shift was compared for V.", "limits": "There is no silicon channel, gate metal or fixed charge, and the layer was put at the interface by hand. The potentials have no explicit long-range electrostatics. PET-MAD's energies favour large dipoles more than r²SCAN's do, so it probably exaggerates differences between layers. The slab's free faces can set its gap. The melt's height is fixed by an assumed volume for each oxide, which the added thickness mostly repeats.", "note": "This is one small glass. Its step scatters from glass to glass by 0.6 to 1.2 V, depending on the layer, so only the mean of many is a prediction. A state's shares are as the DFT code divides it among the atoms, and another division would give other shares.", "zero_of_the_shifts": "The blank only adds HfO₂ to HfO₂, which should shift nothing, yet its vacuum step lies 0.26 ± 0.05 V from that of the stack with no layer, for an unknown cause. So the zero of these shifts is unsure by about that much, and those from the blank were mostly more negative than the measured ones. This layer's mean shift is negative from the blank and positive from the stack with no layer, so the calculation doesn't show which way it moves a threshold.", "threshold_shift_of_all_cells_V": {"mean": -0.107, "standard_error": 0.081, "cells": 127, "mean_from_the_stack_with_no_layer": 0.166}, "r2SCAN": {"vacuum_step_hafnia_less_silica_eV": -1.561, "slab_gap_eV": 2.652, "highest_filled_state_shares": {"O": 0.92, "Si": 0.0, "Hf": 0.05, "Lu": 0.03, "V": 0.0}, "lowest_empty_state_shares": {"O": 0.26, "Si": 0.01, "Hf": 0.02, "Lu": 0.01, "V": 0.71}, "threshold_shift_V": -0.216, "largest_force_left_eV_per_angstrom": 0.101, "dopants": {"Lu": {"effective_coordination_number": 5.14, "oxygen_bond_angstrom": 2.203, "share_of_its_oxygens_on_Si": 0.41, "share_of_its_oxygens_on_Hf": 0.63}, "V": {"effective_coordination_number": 4.15, "oxygen_bond_angstrom": 1.739, "share_of_its_oxygens_on_Si": 0.22, "share_of_its_oxygens_on_Hf": 0.56}}, "Si_O_Si_bridges": 39, "oxygens_on_one_Si": 18, "O_O_bonds": 0}, "structure_from_the_learned_potentials": {"cell_angstrom": [10.5, 10.5, 30.0], "elements": "O O Si O Si Si Si O O O O Si O O O O O O O Si O Si O Si O Si Si O O Si O Si O O O O O Si O O Si O Si Si O O Si O O O O Si Si O O O Si O Si O O O O O O O O Si O Si Si O O O O O Hf O O Hf Hf Hf O O Hf O O O O O Hf O O Hf Hf Hf Hf O O O O O Hf O Hf O O O Hf O O O O O O O Hf Hf Hf Hf Hf O Hf Hf O O O O O O Hf O O Hf O O O Hf O O Hf O O O O O Lu V O Lu O Lu O V O O O Lu O Lu O Lu O O O O", "tags": "1010111001001001011010101001001001000011101110100000010011100111011000101121211111112112222112121211112112212112222211111121211111112111122111111111111111111111111111", "positions_angstrom": [[3.576, 1.584, 10.255], [4.858, 1.587, 7.78], [5.014, 6.904, 9.63], [4.294, 5.002, 6.858], [9.076, 4.269, 12.591], [3.253, 2.118, 11.804], [2.23, 4.394, 17.063], [9.667, 4.363, 6.263], [8.791, 8.791, 8.406], [1.793, 1.674, 12.232], [9.619, 6.216, 7.926], [8.195, 3.984, 6.883], [4.314, 5.93, 10.675], [8.882, 0.385, 5.311], [7.023, 5.058, 6.527], [9.572, 3.659, 11.116], [2.601, 3.229, 6.047], [3.693, 0.394, 15.83], [7.444, 2.439, 10.518], [2.325, 1.642, 6.148], [2.38, 6.334, 12.318], [7.65, 1.052, 6.157], [3.529, 4.554, 16.056], [9.894, 7.629, 8.662], [5.781, 8.916, 12.923], [5.708, 5.776, 7.115], [1.197, 8.036, 6.387], [9.563, 5.867, 12.438], [0.794, 8.129, 7.984], [0.125, 5.529, 6.832], [9.575, 3.499, 13.913], [8.999, 10.402, 8.412], [2.305, 1.253, 7.751], [4.86, 5.704, 13.25], [0.942, 1.291, 5.405], [7.701, 0.554, 7.709], [5.988, 5.991, 8.703], [3.509, 1.893, 8.657], [7.076, 10.305, 11.108], [7.47, 4.3, 12.586], [3.739, 5.469, 12.1], [0.524, 9.231, 5.534], [6.598, 8.819, 11.541], [3.648, 9.297, 16.302], [10.077, 8.678, 16.336], [8.339, 3.732, 8.48], [0.938, 8.866, 17.246], [3.242, 3.494, 8.667], [4.696, 9.592, 7.223], [5.389, 7.23, 6.453], [7.774, 2.646, 6.104], [4.857, 0.524, 6.522], [4.173, 8.086, 7.131], [7.987, 5.456, 10.32], [3.883, 7.493, 8.625], [3.593, 0.827, 5.538], [8.291, 3.828, 10.094], [9.898, 0.222, 14.644], [8.791, 6.588, 11.18], [1.544, 5.079, 7.492], [6.196, 0.616, 5.624], [9.08, 1.11, 12.347], [3.603, 3.806, 11.988], [9.897, 7.327, 10.245], [0.556, 6.672, 5.766], [9.221, 0.515, 9.879], [5.921, 4.521, 18.096], [10.387, 0.167, 5.891], [2.803, 8.039, 6.27], [2.924, 4.26, 7.262], [8.159, 1.029, 11.025], [10.269, 0.291, 7.502], [5.024, 2.746, 21.364], [8.388, 1.016, 21.908], [6.046, 4.496, 22.865], [5.078, 2.582, 16.766], [1.772, 6.242, 23.842], [4.949, 6.207, 21.533], [1.238, 10.328, 17.919], [1.884, 6.344, 19.8], [6.735, 6.583, 18.199], [9.471, 7.864, 14.492], [3.925, 9.614, 17.909], [8.451, 7.965, 21.875], [9.457, 0.993, 23.62], [7.943, 2.634, 19.86], [0.815, 7.98, 18.634], [6.045, 0.995, 22.872], [8.243, 2.743, 23.966], [3.101, 7.994, 23.803], [6.934, 6.248, 22.247], [2.301, 5.689, 18.015], [8.562, 2.728, 16.219], [1.772, 9.739, 23.845], [3.976, 7.938, 21.951], [6.935, 2.744, 22.247], [1.822, 2.758, 19.931], [8.241, 6.237, 23.962], [7.418, 9.774, 20.238], [5.461, 7.483, 19.396], [0.531, 1.198, 20.322], [10.392, 6.116, 20.169], [9.459, 4.494, 23.607], [4.708, 8.651, 15.292], [8.094, 9.578, 16.735], [3.097, 0.991, 23.793], [0.02, 2.735, 22.903], [8.428, 5.027, 17.935], [6.935, 9.745, 22.25], [8.434, 4.385, 21.851], [2.486, 6.325, 21.973], [8.24, 9.739, 23.972], [0.019, 6.241, 22.906], [0.019, 9.739, 22.915], [6.044, 7.995, 22.874], [0.732, 4.488, 24.679], [4.019, 4.476, 21.975], [4.007, 1.01, 21.954], [8.548, 1.669, 14.516], [8.958, 4.474, 19.763], [3.886, 1.32, 17.702], [7.637, 6.19, 20.21], [9.457, 7.994, 23.615], [9.24, 7.727, 19.927], [3.099, 4.495, 23.791], [2.807, 8.129, 20.205], [2.55, 2.957, 17.946], [2.497, 9.9, 21.949], [3.077, 1.0, 19.808], [8.482, 6.269, 14.94], [5.606, 9.443, 19.146], [4.975, 9.739, 21.255], [0.732, 0.994, 24.689], [9.065, 0.768, 19.978], [6.794, 1.683, 13.599], [5.598, 0.976, 18.699], [0.175, 3.634, 19.383], [1.771, 2.74, 23.84], [0.73, 7.988, 24.687], [10.123, 9.48, 20.28], [1.597, 9.873, 19.889], [2.825, 4.529, 20.286], [8.582, 0.537, 18.082], [2.54, 2.63, 21.954], [6.224, 4.154, 15.179], [0.879, 4.298, 16.276], [5.709, 3.462, 13.201], [5.233, 4.52, 16.485], [6.442, 8.818, 17.452], [5.392, 0.179, 14.23], [10.44, 8.476, 12.691], [0.485, 0.192, 12.858], [2.327, 9.103, 13.293], [1.503, 7.689, 13.099], [0.958, 7.084, 14.55], [2.217, 8.546, 16.301], [7.724, 8.731, 14.868], [9.382, 4.608, 15.984], [7.811, 7.719, 11.856], [7.08, 2.243, 17.664], [5.706, 6.324, 16.421], [6.083, 7.201, 14.461], [5.771, 8.145, 10.326], [8.452, 7.766, 18.155], [4.388, 1.591, 12.844], [7.091, 0.607, 15.877]]}, "structure_after_r2SCAN": {"cell_angstrom": [10.5, 10.5, 30.0], "elements": "O O Si O Si Si Si O O O O Si O O O O O O O Si O Si O Si O Si Si O O Si O Si O O O O O Si O O Si O Si Si O O Si O O O O Si Si O O O Si O Si O O O O O O O O Si O Si Si O O O O O Hf O O Hf Hf Hf O O Hf O O O O O Hf O O Hf Hf Hf Hf O O O O O Hf O Hf O O O Hf O O O O O O O Hf Hf Hf Hf Hf O Hf Hf O O O O O O Hf O O Hf O O O Hf O O Hf O O O O O Lu V O Lu O Lu O V O O O Lu O Lu O Lu O O O O", "tags": "1010111001001001011010101001001001000011101110100000010011100111011000101121211111112112222112121211112112212112222211111121211111112111122111111111111111111111111111", "positions_angstrom": [[3.544, 1.523, 10.234], [4.858, 1.587, 7.78], [4.985, 6.858, 9.633], [4.294, 5.002, 6.858], [9.028, 4.192, 12.617], [3.165, 2.008, 11.781], [2.224, 4.056, 17.016], [9.667, 4.363, 6.263], [8.791, 8.791, 8.406], [1.71, 1.54, 12.186], [9.619, 6.216, 7.926], [8.195, 3.984, 6.883], [4.302, 5.816, 10.622], [8.882, 0.385, 5.311], [7.023, 5.058, 6.527], [9.574, 3.648, 11.133], [2.601, 3.229, 6.047], [3.608, 0.119, 15.811], [7.469, 2.385, 10.525], [2.325, 1.642, 6.148], [2.34, 6.237, 12.218], [7.65, 1.052, 6.157], [3.531, 4.266, 16.034], [9.894, 7.629, 8.662], [5.773, 8.835, 12.921], [5.708, 5.776, 7.115], [1.197, 8.036, 6.387], [9.487, 5.839, 12.498], [0.794, 8.129, 7.984], [0.125, 5.529, 6.832], [9.508, 3.366, 13.904], [8.999, 10.402, 8.412], [2.305, 1.253, 7.751], [4.803, 5.557, 13.192], [0.942, 1.291, 5.405], [7.701, 0.554, 7.709], [5.988, 5.991, 8.703], [3.509, 1.893, 8.657], [7.069, 10.235, 11.07], [7.432, 4.23, 12.552], [3.689, 5.349, 12.033], [0.524, 9.231, 5.534], [6.586, 8.764, 11.543], [3.596, 9.017, 16.261], [10.063, 8.38, 16.221], [8.339, 3.732, 8.48], [0.895, 8.543, 17.171], [3.242, 3.494, 8.667], [4.696, 9.592, 7.223], [5.389, 7.23, 6.453], [7.774, 2.646, 6.104], [4.857, 0.524, 6.522], [4.173, 8.086, 7.131], [7.985, 5.418, 10.324], [3.883, 7.493, 8.625], [3.593, 0.827, 5.538], [8.297, 3.789, 10.101], [9.883, 0.166, 14.722], [8.786, 6.552, 11.165], [1.544, 5.079, 7.492], [6.196, 0.616, 5.624], [9.06, 0.974, 12.368], [3.517, 3.691, 11.929], [9.904, 7.287, 10.243], [0.556, 6.672, 5.766], [9.234, 0.495, 9.879], [6.031, 4.183, 17.988], [10.387, 0.167, 5.891], [2.803, 8.039, 6.27], [2.924, 4.26, 7.262], [8.159, 0.955, 11.031], [10.269, 0.291, 7.502], [4.981, 2.429, 21.32], [8.343, 0.705, 21.856], [5.998, 4.181, 22.817], [5.049, 2.277, 16.724], [1.723, 5.927, 23.794], [4.907, 5.901, 21.483], [1.192, 10.005, 17.854], [1.832, 6.021, 19.749], [6.763, 6.251, 18.104], [9.43, 7.438, 14.382], [3.892, 9.305, 17.869], [8.399, 7.661, 21.837], [9.408, 0.678, 23.572], [7.937, 2.336, 19.809], [0.765, 7.658, 18.559], [5.996, 0.68, 22.825], [8.194, 2.428, 23.919], [3.052, 7.679, 23.756], [6.886, 5.933, 22.199], [2.206, 5.356, 17.96], [8.457, 2.529, 16.22], [1.723, 9.424, 23.798], [3.923, 7.631, 21.904], [6.886, 2.429, 22.2], [1.807, 2.451, 19.895], [8.192, 5.923, 23.914], [7.4, 9.448, 20.193], [5.484, 7.156, 19.291], [0.497, 0.891, 20.23], [10.355, 5.847, 20.174], [9.41, 4.179, 23.559], [4.67, 8.41, 15.251], [8.11, 9.316, 16.618], [3.048, 0.676, 23.745], [-0.029, 2.42, 22.856], [8.509, 4.823, 17.95], [6.886, 9.43, 22.202], [8.378, 4.075, 21.817], [2.44, 6.009, 21.93], [8.191, 9.424, 23.925], [-0.03, 5.926, 22.858], [-0.03, 9.424, 22.867], [5.995, 7.68, 22.826], [0.683, 4.174, 24.632], [3.977, 4.172, 21.933], [3.962, 0.684, 21.902], [8.459, 1.501, 14.503], [8.949, 4.188, 19.759], [3.86, 1.017, 17.678], [7.606, 5.883, 20.175], [9.408, 7.679, 23.568], [9.187, 7.438, 19.876], [3.05, 4.18, 23.744], [2.769, 7.8, 20.142], [2.546, 2.651, 17.925], [2.456, 9.57, 21.905], [3.044, 0.683, 19.767], [8.437, 5.919, 14.991], [5.612, 9.108, 19.054], [4.938, 9.419, 21.195], [0.683, 0.679, 24.641], [9.036, 0.445, 19.922], [6.723, 1.523, 13.511], [5.561, 0.658, 18.671], [0.189, 3.39, 19.402], [1.722, 2.426, 23.792], [0.682, 7.673, 24.639], [10.102, 9.165, 20.248], [1.567, 9.551, 19.816], [2.82, 4.225, 20.234], [8.547, 0.237, 18.027], [2.496, 2.319, 21.911], [6.148, 3.862, 15.046], [0.913, 3.873, 16.18], [5.664, 3.296, 13.045], [5.239, 4.199, 16.398], [6.441, 8.585, 17.341], [5.312, 0.047, 14.211], [10.468, 8.344, 12.691], [0.461, 0.049, 12.953], [2.335, 8.974, 13.374], [1.52, 7.563, 13.096], [0.947, 6.815, 14.481], [2.197, 8.215, 16.26], [7.759, 8.416, 14.779], [9.42, 4.323, 16.02], [7.815, 7.68, 11.834], [7.026, 1.952, 17.673], [5.685, 6.018, 16.363], [6.017, 6.995, 14.436], [5.732, 8.083, 10.356], [8.428, 7.513, 18.097], [4.289, 1.466, 12.818], [7.072, 0.343, 15.762]]}, "run_times": ["melt and quench of 2 cells with the learned potential PET-MAD, 64 runs (166 atoms): 2,154 to 5,784 s each on 4 vCPUs (AMD EPYC, Intel Xeon).", "r²SCAN relaxation, 128 runs (166 atoms): 105 to 1,331 s each on 16 vCPUs (AMD EPYC, Intel Xeon).", "HSE06 single point, 4 runs (166 atoms): 448 to 877 s each on 16 vCPUs (AMD EPYC, Intel Xeon)."]}